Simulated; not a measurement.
{"formula": "Ca2RhSnO6", "space_group": "P2_1/c", "property": "orbital make-up of the electronic states", "method": {"name": "r²SCAN, with Löwdin's projections of the states", "program": "our DFT code", "known_error": "In our tests on 61 crystals, our DFT code and VASP agreed within 0.05 eV on a centre and 1 point on a share nine times in ten, but another choice of orbitals often changes a share by 10 to 60% of itself, and typically moves a centre by 0.1 eV, or by 0.3 for an early metal's d and 0.7 for a metal's p."}, "notes": ["Our DFT code projects the states on free atoms' orbitals, made orthogonal by Löwdin's method, and our own script averages over energy, so counts and shares are approximate.", "A shell's centre is the mean energy of the middle 80% of its filled states, over all its element's atoms, and its marks are the means around their 10% and 90% points. Its count includes its share of the bonds, so a formally empty shell has one too.", "What a shell has below the lowest energy that is counted, as in the 2s bands of N, O and F, is left out, so its count can be short.", "Energies are from the valence-band top, and states are counted down to −12 eV, or −17 for Sn 5s. A shell may have gaps between its marks, so its centre is a mean and needn't be a level. Weight in a distant band can pull a mark far out, and the centre too.", "The shares of the highest filled and the lowest empty state are means over any states that are degenerate with them. Those within 0.3 eV can differ, since a flatter band nearby can outweigh that state.", "The rest of the states lies in shells that aren't named, such as most elements' outer s, or in no orbital, as between the atoms. Most metals' empty p shells aren't projected on, so their neighbours' counts and shares take in part of that weight.", "The empty d shell of Ca is projected on for the shares, and not for the counts.", "The d shell of Ca is wide enough to take in part of the neighbours' states, so its weight in the filled states can be too high.", "These states are calculated without spin–orbit coupling, which would split Sn 5p.", "The remaining notes are on the crystal's structure and ground state.", "The magnetic orders were compared without spin–orbit coupling, which is strong on Rh, and can change which is lowest.", "r²SCAN can choose the wrong magnetic order, or give one to a crystal that really has none."], "caution": "The crystal's structure or ground state is in some doubt; see the notes after the results.", "values": {"filled_shells": {"Rh 4d": {"electrons_per_atom": 7.0, "centre_eV": -3.17, "lower_mark_eV": -5.9, "upper_mark_eV": -0.2}, "Sn 5s": {"electrons_per_atom": 0.6, "centre_eV": -7.49, "lower_mark_eV": -8.0, "upper_mark_eV": -3.6}, "Sn 5p": {"electrons_per_atom": 0.9, "centre_eV": -4.93, "lower_mark_eV": -6.2, "upper_mark_eV": -2.2}, "O 2p": {"electrons_per_atom": 5.1, "centre_eV": -3.08, "lower_mark_eV": -5.8, "upper_mark_eV": -1.3}}, "shares_within_0.3_eV_of_the_valence_band_top_percent": {"Rh 4d": 53, "O 2p": 42, "Ca 3d": 2, "Sn 5p": 1, "the rest": 2}, "shares_within_0.3_eV_of_the_conduction_band_bottom_percent": {"Rh 4d": 56, "O 2p": 40, "Ca 3d": 2, "the rest": 2}, "shares_of_the_highest_filled_state_percent": {"Rh 4d": 50, "O 2p": 46, "Ca 3d": 2, "the rest": 2}, "shares_of_the_lowest_empty_state_percent": {"Rh 4d": 59, "O 2p": 37, "Ca 3d": 1, "the rest": 2}}, "structure": {"cell": {"a": 5.423, "b": 5.648, "c": 9.408, "beta": 124.58}, "sites": [["Ca", "4e", 0.2336, 0.0575, 0.7497], ["Rh", "2a", 0, 0, 0], ["Sn", "2d", 0.5, 0, 0.5], ["O", "4e", 0.1412, 0.2006, 0.4458], ["O", "4e", 0.2471, 0.6965, 0.449], ["O", "4e", 0.3461, 0.037, 0.2444]], "relaxed_in": "r²SCAN", "starting_structure": "a calculated one from the Alexandria database"}, "ground_state": {"method": "r²SCAN", "program": "our DFT code", "energy_above_hull_meV_per_atom": 51, "magnetic_order": "antiferromagnetic"}, "notes_on_the_results": {"notes": ["The remaining notes are on the crystal's structure and ground state.", "The ground state's band edges weren't searched for again with spin–orbit coupling, so its gap with that may be too wide.", "Without a U, the gap in r²SCAN of a compound with moments on an open d shell can be several times too narrow."]}, "run_times": {"this_property": ["Our DFT code, r²SCAN single point with density of states, 2 runs (40 atoms, 80 k-points, 490-point k-mesh for the density of states, spin-polarised): 3.2 to 3.7 min each on 16 vCPUs (AMD EPYC).", "Of these, the runs added for the analysis of the shells (methods run: r²SCAN) used 59 vCPU-minutes.", "Of these, the runs added for the analysis of the band edges (methods run: r²SCAN) used 51 vCPU-minutes.", "A calculation may also rest on runs that weren't added for it."]}}